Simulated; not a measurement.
{"material": "amorphous SiO₂/largely crystalline HfO₂ with an oxide layer of 50% B and 50% Dy", "family": "dipole layers between amorphous silica and largely crystalline hafnia", "design": {"dopant": "B", "codopant": "Dy", "share": 50}, "added_cations_1e14_per_cm2": {"B": 3.63, "Dy": 3.63}, "method": "Learned potentials made this structure. NEP89 quenched the two films, and PET-MAD relaxed them, and then, with every mass set to 25 u, melted the middle of the stack at 5000 K, held it at 3200 K for 4.5 ps, cooled it to 1400 K in 9 ps and then to 100 K, and relaxed it. r²SCAN in our DFT code at 500 eV (PAW, Γ point, dipole correction) then relaxed it for up to 12 steps, towards 0.12 eV/Å. Atoms tagged 0 stayed where the potentials put them, and those tagged 2 moved as one body. The undoped stacks' and crystalline oxides' values were calculated beforehand in our DFT code, with the same PAW files. A threshold shift is the vacuum step of a blank, which is the same stack with a layer of HfO₂, less this stack's. The learned potential is poor for open 4f shells, so it melted Y in place of Dy, and only the DFT relaxation tells the two apart. There Dy is trivalent, with its 4f electrons held in the core, so their levels are left out of the gap.", "check_against_measurements": "This method missed its check: for six elements, differences between mean shifts were 0.32 V off, where 0.25 was allowed and predicting no change gives 0.44. That supports a large change's direction, and not its size. The other quantities are unchecked. No measured shift was compared for B. Measured with Dy alone, in other stacks: about −0.25 V from a 1 nm cap, of which an unknown share reached the interface (Van Elshocht et al., Journal of Vacuum Science and Technology B 27, 209, 2009).", "limits": "There is no silicon channel, gate metal or fixed charge, and the layer was put at the interface by hand. The potentials have no explicit long-range electrostatics. PET-MAD's energies favour large dipoles more than r²SCAN's do, so it probably exaggerates differences between layers. The slab's free faces can set its gap. The melt's height is fixed by an assumed volume for each oxide, which the added thickness mostly repeats.", "note": "This is one small glass. Its step scatters from glass to glass by 0.6 to 1.2 V, depending on the layer, so only the mean of many is a prediction. A state's shares are as our DFT code divides it among the atoms, and another division would give other shares.", "caution": "Some of these results are doubtful; see the notes after them.", "zero_of_the_shifts": "The blank only adds HfO₂ to HfO₂, which should shift nothing, yet its vacuum step lies 0.26 ± 0.05 V from that of the stack with no layer, for an unknown cause. So the zero of these shifts is unsure by about that much, and those from the blank were mostly more negative than the measured ones.", "threshold_shift_of_all_cells_V": {"mean": -0.361, "standard_error": 0.077, "cells": 128, "mean_from_the_stack_with_no_layer": -0.097}, "r2SCAN": {"vacuum_step_hafnia_less_silica_eV": 0.196, "slab_gap_eV": 3.639, "highest_filled_state_shares": {"O": 0.96, "Si": 0.0, "Hf": 0.04, "B": 0.0, "Dy": 0.0}, "lowest_empty_state_shares": {"O": 0.64, "Si": 0.15, "Hf": 0.01, "B": 0.01, "Dy": 0.18}, "threshold_shift_V": -1.486, "largest_force_left_eV_per_angstrom": 0.118, "dopants": {"B": {"effective_coordination_number": 2.97, "oxygen_bond_angstrom": 1.367, "share_of_its_oxygens_on_Si": 0.25, "share_of_its_oxygens_on_Hf": 0.58}, "Dy": {"effective_coordination_number": 4.7, "oxygen_bond_angstrom": 2.227, "share_of_its_oxygens_on_Si": 0.28, "share_of_its_oxygens_on_Hf": 0.67}}, "Si_O_Si_bridges": 44, "oxygens_on_one_Si": 8, "O_O_bonds": 0}, "structure_from_the_learned_potentials": {"cell_angstrom": [10.5, 10.5, 29.0], "elements": "O Si O Si O O O Si Si Si Si O O O O O O O Si O O O O O O O O Si Si O O O Si Si Si Si O O O O O Si O Si Si O O Si O O O Si Si Si O O Si O O O O O O O O O O Si Si O O Si O O O Hf Hf O O O O Hf Hf O O Hf O O O Hf Hf O Hf O O O O O O Hf Hf Hf O Hf Hf O O O O O O O O O Hf Hf Hf O O O O Hf Hf O O O Hf O O Hf O Hf Hf O Hf O O O O Hf O O O O B O B O Dy O O Dy O O O O Dy B O O O Dy O B", "tags": "00011100100010000111001100100010110000110000111000011111110011111011111012211122112222122111112111222211121111111112222122222211112121212212222211111111111111111111", "positions_angstrom": [[5.39, 8.342, 5.85], [2.246, 3.444, 5.934], [2.34, 6.485, 7.918], [3.503, 8.925, 10.897], [9.246, 5.173, 10.85], [8.665, 9.05, 12.3], [1.194, 2.421, 5.216], [0.856, 8.887, 6.432], [7.894, 4.44, 10.108], [4.861, 2.137, 6.548], [2.404, 6.354, 6.289], [0.125, 1.775, 7.541], [9.803, 9.192, 10.095], [1.341, 10.381, 5.995], [5.27, 7.155, 8.165], [6.27, 3.005, 6.56], [5.158, 4.375, 8.409], [3.416, 3.658, 10.159], [1.807, 0.76, 10.957], [6.408, 7.375, 12.22], [3.773, 2.955, 5.641], [7.704, 4.504, 8.444], [8.874, 0.697, 14.289], [4.224, 5.765, 11.607], [3.962, 6.274, 5.92], [1.108, 8.76, 8.03], [2.462, 7.851, 10.198], [6.443, 4.4, 7.413], [5.823, 9.786, 6.464], [7.312, 9.922, 5.875], [7.58, 0.329, 10.293], [1.628, 7.661, 5.694], [5.83, 5.853, 12.034], [7.02, 1.684, 10.971], [0.986, 2.712, 8.521], [5.941, 8.342, 9.021], [6.418, 5.698, 6.421], [5.719, 9.681, 8.092], [2.957, 10.363, 10.285], [0.344, 7.744, 12.334], [4.353, 1.982, 8.099], [0.433, 1.247, 6.038], [5.031, 0.62, 5.99], [8.786, 10.09, 6.427], [10.181, 9.049, 11.673], [4.989, 8.598, 10.31], [3.392, 9.041, 12.48], [1.553, 7.498, 8.931], [9.752, 8.802, 6.164], [9.444, 0.815, 5.576], [1.853, 4.984, 5.599], [3.068, 4.632, 11.412], [0.227, 5.196, 10.115], [7.563, 8.138, 13.081], [0.691, 10.362, 11.8], [2.438, 1.552, 12.246], [7.308, 0.556, 13.95], [5.623, 2.276, 10.342], [0.121, 3.906, 9.168], [8.699, 10.322, 8.043], [7.503, 8.302, 9.393], [6.635, 5.199, 10.768], [5.711, 7.303, 15.495], [0.274, 6.615, 9.394], [1.322, 1.789, 9.822], [2.088, 3.343, 7.533], [1.459, 5.108, 11.226], [8.396, 9.682, 9.473], [4.653, 3.065, 9.273], [8.047, 2.915, 10.653], [6.9, 1.35, 12.573], [5.295, 6.881, 6.564], [6.852, 9.41, 13.873], [7.712, 0.595, 23.78], [7.384, 9.345, 21.966], [7.009, 3.879, 17.985], [5.808, 9.239, 15.883], [6.196, 5.918, 18.097], [10.153, 0.6, 23.729], [4.855, 9.351, 21.77], [0.862, 7.312, 19.961], [9.771, 3.592, 16.554], [1.021, 4.095, 22.255], [2.461, 4.093, 23.782], [4.902, 7.599, 23.728], [8.858, 5.845, 23.355], [0.706, 4.033, 20.18], [7.712, 4.095, 23.784], [2.134, 2.345, 21.967], [9.992, 2.452, 19.72], [10.146, 5.704, 19.601], [0.229, 2.074, 17.81], [6.562, 5.548, 15.278], [6.097, 4.066, 20.028], [2.462, 0.594, 23.781], [8.247, 2.418, 16.986], [0.37, 5.433, 15.267], [8.371, 1.271, 19.48], [7.384, 2.346, 21.968], [3.606, 5.844, 23.356], [3.607, 9.343, 23.355], [6.271, 4.096, 22.256], [0.38, 5.197, 17.592], [4.794, 5.86, 19.648], [7.22, 7.82, 18.344], [2.134, 9.345, 21.967], [8.86, 4.076, 18.984], [8.844, 6.907, 18.807], [8.197, 4.934, 16.298], [5.782, 2.292, 18.122], [0.85, 0.933, 20.12], [5.542, 9.148, 17.886], [5.669, 4.055, 16.163], [8.301, 6.95, 13.923], [4.45, 2.557, 19.579], [1.02, 0.595, 22.256], [8.858, 2.345, 23.357], [10.153, 4.1, 23.726], [10.107, 2.352, 21.771], [6.142, 5.04, 13.384], [7.712, 7.595, 23.781], [1.022, 7.595, 22.253], [8.857, 9.345, 23.356], [2.462, 7.593, 23.779], [10.106, 9.354, 21.77], [10.105, 5.854, 21.77], [4.525, 9.362, 19.606], [6.22, 0.357, 20.11], [3.575, 0.717, 19.9], [1.68, 8.104, 18.332], [2.134, 5.843, 21.967], [1.924, 0.779, 18.463], [6.271, 7.595, 22.255], [3.19, 2.139, 17.755], [6.271, 0.594, 22.255], [6.048, 7.703, 20.103], [7.384, 5.844, 21.969], [10.153, 7.6, 23.726], [3.529, 7.466, 19.352], [3.607, 2.344, 23.357], [4.856, 2.351, 21.773], [4.902, 4.099, 23.728], [4.902, 0.596, 23.727], [4.855, 5.854, 21.772], [10.12, 1.289, 14.615], [3.582, 4.338, 19.444], [7.503, 0.222, 19.637], [2.988, 9.579, 18.198], [4.678, 2.047, 16.147], [4.065, 10.173, 15.592], [6.424, 0.849, 15.261], [10.156, 6.031, 13.333], [10.163, 2.655, 14.827], [3.024, 3.822, 12.808], [3.374, 2.007, 14.298], [0.65, 0.46, 14.834], [2.593, 10.335, 14.062], [0.781, 5.939, 16.49], [0.502, 9.719, 17.877], [7.774, 8.954, 16.63], [1.5, 7.076, 16.643], [9.049, 0.138, 17.391], [8.004, 9.572, 19.12], [2.961, 2.5, 13.134]]}, "structure_after_r2SCAN": {"cell_angstrom": [10.5, 10.5, 29.0], "elements": "O Si O Si O O O Si Si Si Si O O O O O O O Si O O O O O O O O Si Si O O O Si Si Si Si O O O O O Si O Si Si O O Si O O O Si Si Si O O Si O O O O O O O O O O Si Si O O Si O O O Hf Hf O O O O Hf Hf O O Hf O O O Hf Hf O Hf O O O O O O Hf Hf Hf O Hf Hf O O O O O O O O O Hf Hf Hf O O O O Hf Hf O O O Hf O O Hf O Hf Hf O Hf O O O O Hf O O O O B O B O Dy O O Dy O O O O Dy B O O O Dy O B", "tags": "00011100100010000111001100100010110000110000111000011111110011111011111012211122112222122111112111222211121111111112222122222211112121212212222211111111111111111111", "positions_angstrom": [[5.39, 8.342, 5.85], [2.246, 3.444, 5.934], [2.34, 6.485, 7.918], [3.488, 8.932, 10.876], [9.235, 5.183, 10.827], [8.635, 9.053, 12.215], [1.194, 2.421, 5.216], [0.856, 8.887, 6.432], [7.887, 4.441, 10.099], [4.861, 2.137, 6.548], [2.404, 6.354, 6.289], [0.125, 1.775, 7.541], [9.817, 9.196, 10.056], [1.341, 10.381, 5.995], [5.27, 7.155, 8.165], [6.27, 3.005, 6.56], [5.158, 4.375, 8.409], [3.388, 3.658, 10.121], [1.79, 0.738, 10.919], [6.383, 7.382, 12.1], [3.773, 2.955, 5.641], [7.704, 4.504, 8.444], [8.799, 0.705, 14.196], [4.204, 5.781, 11.539], [3.962, 6.274, 5.92], [1.108, 8.76, 8.03], [2.452, 7.84, 10.197], [6.443, 4.4, 7.413], [5.823, 9.786, 6.464], [7.312, 9.922, 5.875], [7.575, 0.34, 10.27], [1.628, 7.661, 5.694], [5.802, 5.859, 11.98], [7.011, 1.703, 10.926], [0.986, 2.712, 8.521], [5.941, 8.342, 9.021], [6.418, 5.698, 6.421], [5.719, 9.681, 8.092], [2.931, 10.347, 10.227], [0.306, 7.718, 12.284], [4.353, 1.982, 8.099], [0.433, 1.247, 6.038], [5.031, 0.62, 5.99], [8.786, 10.09, 6.427], [10.166, 9.033, 11.638], [4.97, 8.615, 10.285], [3.37, 9.07, 12.448], [1.553, 7.498, 8.931], [9.752, 8.802, 6.164], [9.444, 0.815, 5.576], [1.853, 4.984, 5.599], [3.047, 4.653, 11.364], [0.216, 5.21, 10.088], [7.499, 8.169, 12.986], [0.677, 10.346, 11.773], [2.421, 1.556, 12.172], [7.238, 0.582, 13.86], [5.624, 2.298, 10.304], [0.121, 3.906, 9.168], [8.699, 10.322, 8.043], [7.502, 8.304, 9.384], [6.617, 5.183, 10.73], [5.55, 7.37, 15.229], [0.254, 6.621, 9.349], [1.297, 1.774, 9.801], [2.088, 3.343, 7.533], [1.458, 5.133, 11.161], [8.396, 9.684, 9.473], [4.638, 3.075, 9.263], [8.062, 2.916, 10.624], [6.833, 1.409, 12.512], [5.295, 6.881, 6.564], [6.765, 9.46, 13.7], [7.603, 0.636, 23.521], [7.274, 9.386, 21.708], [6.935, 3.862, 17.768], [5.695, 9.266, 15.704], [6.13, 5.968, 17.77], [10.043, 0.641, 23.47], [4.746, 9.392, 21.512], [0.78, 7.352, 19.702], [9.71, 3.639, 16.359], [0.912, 4.136, 21.997], [2.352, 4.134, 23.523], [4.793, 7.64, 23.47], [8.748, 5.886, 23.097], [0.611, 4.062, 19.925], [7.602, 4.136, 23.526], [2.025, 2.386, 21.709], [9.908, 2.483, 19.477], [10.08, 5.744, 19.369], [0.147, 2.104, 17.56], [6.45, 5.613, 15.222], [6.021, 4.13, 19.759], [2.352, 0.635, 23.523], [8.17, 2.447, 16.725], [0.346, 5.393, 15.082], [8.255, 1.334, 19.198], [7.275, 2.387, 21.71], [3.497, 5.885, 23.098], [3.498, 9.384, 23.097], [6.162, 4.137, 21.998], [0.366, 5.243, 17.392], [4.719, 5.903, 19.375], [7.17, 7.858, 18.127], [2.025, 9.386, 21.708], [8.813, 4.104, 18.682], [8.787, 6.915, 18.507], [8.147, 4.972, 16.062], [5.703, 2.284, 17.939], [0.744, 0.961, 19.866], [5.463, 9.163, 17.672], [5.592, 4.044, 16.001], [8.219, 7.001, 13.855], [4.338, 2.594, 19.357], [0.911, 0.636, 21.998], [8.748, 2.386, 23.098], [10.043, 4.141, 23.467], [9.997, 2.393, 21.513], [6.103, 5.048, 13.319], [7.603, 7.636, 23.522], [0.912, 7.636, 21.995], [8.748, 9.386, 23.097], [2.352, 7.634, 23.521], [9.996, 9.395, 21.511], [9.996, 5.895, 21.512], [4.423, 9.397, 19.375], [6.127, 0.384, 19.855], [3.468, 0.747, 19.667], [1.603, 8.127, 18.08], [2.025, 5.884, 21.708], [1.826, 0.803, 18.227], [6.162, 7.636, 21.997], [3.095, 2.192, 17.566], [6.161, 0.635, 21.996], [5.968, 7.716, 19.846], [7.275, 5.885, 21.711], [10.043, 7.641, 23.468], [3.445, 7.49, 19.088], [3.497, 2.385, 23.099], [4.747, 2.392, 21.514], [4.792, 4.14, 23.47], [4.793, 0.637, 23.469], [4.746, 5.894, 21.513], [10.042, 1.336, 14.478], [3.505, 4.39, 19.202], [7.405, 0.272, 19.371], [2.896, 9.61, 17.963], [4.599, 2.063, 16.006], [3.972, 10.247, 15.469], [6.347, 0.86, 15.155], [10.011, 6.014, 13.244], [10.089, 2.704, 14.599], [2.983, 3.833, 12.745], [3.203, 2.035, 14.262], [0.554, 0.499, 14.753], [2.487, 10.357, 13.999], [0.755, 5.958, 16.278], [0.41, 9.739, 17.63], [7.681, 8.973, 16.391], [1.446, 7.117, 16.368], [8.969, 0.172, 17.135], [7.93, 9.625, 18.868], [2.876, 2.52, 13.075]]}, "notes_on_the_results": {"known_limit": "Where our DFT code holds a lanthanide's 4f shell in the core, it uses pslibrary's PAW files with an added f projector. That projector was set by agreement with VASP, so a repeat in VASP isn't wholly independent. "}, "run_times": ["melt and quench of 2 cells with the learned potential PET-MAD, 64 runs (164 atoms): 2,063 to 5,415 s each on 4 vCPUs (AMD EPYC, Intel Xeon).", "r²SCAN relaxation in our DFT code, 128 runs (164 atoms): 121 to 945 s each on 16 vCPUs (AMD EPYC, Intel Xeon).", "HSE06 single point in our DFT code, 4 runs (164 atoms): 488 to 1,310 s each on 16 vCPUs (AMD EPYC, Intel Xeon)."]}